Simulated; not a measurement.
{"formula": "Rb2ZnU3S8", "space_group": "R3m", "property": "electric field gradients and quadrupole couplings", "method": {"name": "r²SCAN+rVV10", "program": "dft", "known_error": "In our tests on 74 crystals, none a known magnet or with a U, 83 quadrupole couplings lay typically 10% from the measured ones, but small ones can be far off, and in four salts with nearly degenerate d orbitals Fe's Mössbauer splittings were mostly 1.6 to 3 times too large."}, "notes": ["The gradients are for atoms at rest. Vzz is the tensor's principal value of largest size. A coupling is the size of eQVzz/h, for the isotope's tabulated quadrupole moment Q (Stone, IAEA, INDC(NDS)-0833, 2021). A site's number counts its element's sites in the structure's order.", "Spin–orbit coupling is left out, which can move the gradients at and beside U. In our tests it moved some heavy elements' by next to nothing, and Bi's in Bi₂Se₃ by over half.", "The gradients are those of the magnetic state, whose order, uneven filling of the orbitals or slight distortion can give a site a gradient or an asymmetry that the structure's symmetry forbids. Where it makes a site's atoms differ, the largest is given. An NQR line leaves out the hyperfine field of that order, which would split it.", "The remaining notes are on the crystal's structure and ground state.", "A partly filled 5f shell has several states in r²SCAN, and a calculation can end in one that is up to 0.1 eV per atom above the lowest, with another gap and another ranking of the magnetic orders.", "The ground state's moments on uranium are the spins alone, without the orbital moments that spin–orbit coupling brings. The real moments on uranium, and their order, may be quite different, or they may vanish.", "r²SCAN puts the filled 5f levels of uranium too high and the empty ones too low, so the real gap may be much wider than r²SCAN's.", "With spin–orbit coupling a gap in r²SCAN+rVV10 is usually too narrow, so it needn't be nearer the real one than the gap without.", "r²SCAN+rVV10 can choose the wrong magnetic order, or give one to a crystal that really has none."], "caution": "Some of these results are doubtful; see the notes after them.", "structure": {"cell": {"a": 8.006, "c": 24.047}, "sites": [["Rb", "3a", 0, 0, 0], ["Rb", "3a", 0, 0, 0.3562], ["Zn", "3a", 0, 0, 0.5506], ["U", "9b", 0.168, 0.832, 0.8311], ["S", "3a", 0, 0, 0.2241], ["S", "3a", 0, 0, 0.7736], ["S", "9b", 0.1552, 0.8448, 0.1058], ["S", "9b", 0.1656, 0.8344, 0.5614]], "relaxed_in": "r²SCAN+rVV10", "starting_structure": "a calculated one from the Alexandria database"}, "values": {"sites": {"Rb1": {"Vzz_1e21_V_per_m2": -4.66, "asymmetry": 0.0, "isotope": "87Rb", "quadrupole_coupling_size_MHz": 15.0, "highest_NQR_line_MHz": 7.52}, "Rb2": {"Vzz_1e21_V_per_m2": -5.5, "asymmetry": 0.0, "isotope": "87Rb", "quadrupole_coupling_size_MHz": 17.8, "highest_NQR_line_MHz": 8.88}, "Zn": {"Vzz_1e21_V_per_m2": 12.4, "asymmetry": 0.0, "Vzz_axis": "along c", "isotope": "67Zn", "quadrupole_coupling_size_MHz": 36.6, "highest_NQR_line_MHz": 11.0}, "U": {"Vzz_1e21_V_per_m2": null}, "S1": {"Vzz_1e21_V_per_m2": -0.44, "asymmetry": 0.0, "isotope": "33S", "quadrupole_coupling_size_MHz": 0.732, "highest_NQR_line_MHz": 0.366}, "S2": {"Vzz_1e21_V_per_m2": 0.47, "asymmetry": 0.0, "isotope": "33S", "quadrupole_coupling_size_MHz": 0.784, "highest_NQR_line_MHz": 0.392}, "S3": {"Vzz_1e21_V_per_m2": 1.2, "asymmetry": 0.4, "isotope": "33S", "quadrupole_coupling_size_MHz": 2.02, "highest_NQR_line_MHz": 1.03}, "S4": {"Vzz_1e21_V_per_m2": 5.61, "asymmetry": 0.07, "isotope": "33S", "quadrupole_coupling_size_MHz": 9.41, "highest_NQR_line_MHz": 4.71}}}, "ground_state": {"method": "r²SCAN+rVV10", "program": "dft", "energy_above_hull_meV_per_atom": 93, "magnetic_order": "ferromagnetic", "kind_of_order_is_decided_in_this_method": false}, "notes_on_the_results": {"notes": ["In 10²¹ V/m², Vzz comes out as −15.0 (asymmetry 0.87) at U. That isn't given as a value, since the f shell may be partly filled, and this calculation can't be relied on for which of its orbitals are filled.", "Where the asymmetry is near 1, Vzz's sign and axis say little.", "The remaining notes are on the crystal's structure and ground state.", "The magnetic order is undecided, since the lowest states are too close to rank with confidence."]}, "run_times": {"this_property": ["r²SCAN+rVV10 single point with electric field gradients (14 atoms, 98 k-points, spin-polarised): 2.0 min on 16 vCPUs (Intel Xeon)."]}}